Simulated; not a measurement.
{"formula": "GeSi3", "space_group": "P-4m2", "property": "a dopant's or impurity's charge states, levels and formation energy", "of": {"defect": "N on Ge's site"}, "series": ["Guests on Ge's site in GeSi3 (P-4m2)", "N on Ge's site in different crystals"], "results": {"r²SCAN": {"method": {"name": "r²SCAN supercell at one k-point, searched from several starting structures in PBEsol, corrected for its size, and set against HSE06's band edges, with the energies of the states that are stable or nearly so from a larger supercell of 96 atoms at four k-points", "program": "VASP 6.6.1 for the supercells and the alignment of the band edges, and our DFT code for the host's permittivities, gap in HSE06 and competing phases, with our own scripts for the search, the relaxations and the size correction", "known_error": "As it's run here, 16 levels of single donors were 0.12 eV from measured ones on average, or 39% of their mean depth. It gave no value for 4 more, which may be the harder ones. For impurities of all sorts it missed our pass mark in Ge, since it lacked over a fifth of the levels and it often mistook the change from one guest to another: 29 levels were 24% of the gap off on average, and mostly too high. The tests of the method as it's run here weren't blind: the calculation, and our rules for which values count, were refined after results on those cases had been seen, though nothing was fitted to them. With earlier builds and no larger supercell, a blind test missed our pass mark on 20 donors, whose depths were 0.15 eV from measured ones on average (75% of the mean depth). Formation energies were checked only for 8 interstitial 3d metals in Si, and were 0.43 eV (16%) from measured ones on average, and mostly too low.", "formation_energies": "They are VASP's, all raised by 0.12 eV, which is our DFT code's difference from it on single points at a charge of 0, each with its own elements. That is because VASP's PAW files here are lighter."}, "values": {"host_band_gap_in_HSE06_eV": 0.92, "stable_charges": [1, 0, -1], "transition_levels": [{"charges": "+1/0", "above_valence_band_eV": 0.24, "below_conduction_band_eV": 0.69}, {"charges": "0/-1", "above_valence_band_eV": 0.82, "below_conduction_band_eV": 0.1}], "formation_energy_with_fermi_level_at_valence_band_top_eV": {"+1": 3.49, "0": 3.73, "-1": 4.55}, "formation_energy_with_fermi_level_in_mid_gap_eV": 3.73, "growth_for_these_energies": {"favours_the_defect": "most", "chemical_potentials_from_elements_at_0_K_eV": {"N": -2.23, "Ge": 0.0}, "in_equilibrium_with": ["the phases into which the crystal would decompose, in its place", "elemental Ge", "elemental Si", "solid Si₃N₄ from the Materials Project"]}, "unpaired_electrons": {"+1": 0, "0": 1, "-1": 0}, "capture_of_a_carrier": {"check_of_the_relaxation_energy": {"method": "r²SCAN in VASP, on its own structures, corrected for each cell's size", "in_the_first_supercell_at_one_k_point_eV": 0.45, "in_96_atoms_with_four_k_points_eV": 0.36, "note": "If the defect's level is nearly degenerate, those four can hide a real Jahn–Teller distortion, and that cell's value may itself be too low."}, "charge_before": 1, "captures": "electron", "zero_phonon_line_eV": 0.69, "relaxation_energy_eV": 0.45, "mean_phonon_energy_meV": null, "huang_rhys_factor": null, "classical_barrier_to_nonradiative_capture_eV": null, "emission_peak_if_radiative_eV": null, "emission_width_at_300_K_eV": null}}, "bader_charges": {"method": "Bader's partition of r²SCAN's density in our DFT code, on VASP's structures and spins, in units of e. They are usually much smaller than formal charges.", "doubt": "For this defect, or for many in silicon, our DFT code warned of the partition, or left some electrons in basins without a nucleus. So all these charges may be far off.", "by_the_cell's_charge": {"+1": {"guest": -2.16, "atom_that_it_replaces": -0.38, "nearest_neighbours": [{"element": "Si", "count": 4, "mean_charge": 0.54, "in_the_perfect_crystal": 0.17}]}, "0": {"guest": -2.27, "atom_that_it_replaces": -0.38, "nearest_neighbours": [{"element": "Si", "count": 3, "mean_charge": 0.84, "in_the_perfect_crystal": 0.17}]}, "−1": {"guest": -2.29, "atom_that_it_replaces": -0.38, "nearest_neighbours": [{"element": "Si", "count": 3, "mean_charge": 0.86, "in_the_perfect_crystal": 0.17}]}}}, "second_code": {"method": "Our DFT code repeated the stable states in r²SCAN as single points on VASP's structures and spins, with its own PAW files and its own energies of the elements. It then searched each for a lower electronic state, with the spin free and the atoms held. The structures, the band edges, any change in a larger supercell and any hydrogen-like estimate are taken from the first calculation, so those aren't checked.", "levels_above_valence_band": {"(+1/0)": {"VASP_eV": 0.24, "dft_eV": 0.24, "difference_as_percent_of_the_gap": 0.4}, "(0/−1)": {"VASP_eV": 0.82, "dft_eV": 0.82, "difference_as_percent_of_the_gap": -0.2}}, "formation_energy_from_the_elements_in_mid_gap": {"VASP_eV": 1.37, "dft_eV": 1.5, "difference_as_percent": 9.1}, "search_by_charge": {"+1": "It found no state more than 0.05 eV lower.", "0": "It found no state more than 0.05 eV lower.", "−1": "It found no state more than 0.05 eV lower."}}, "g0w0": {"method": "Our DFT code ran G₀W₀ from r²SCAN, without spin–orbit coupling, on the host's own cell, with a k-mesh of 4×4×3, and on the defect's closed shells, with the supercell's 48 sites and one k-point. A closed shell's quasiparticle gives the level with the atoms held, and our own code corrects that for the cell's size, taking its charge as a point. VASP's energy of the relaxation that follows is added where an electron leaves, and subtracted where one arrives. A level that takes several electrons at once is the mean of its steps. These levels weren't converged in the cell's size or checked against measurements, and a d or f level can depend strongly on the functional from which G₀W₀ starts.", "host's_gap_eV": 1.05, "levels": {"(+1/0)": {"r²SCAN's_level_as_percent_of_HSE06's_gap": 26, "G₀W₀'s_level_above_its_valence_band_eV": 0.31, "as_percent_of_its_gap": 29, "steps": [{"from_charge": 1, "to_charge": 0, "G₀W₀'s_level_with_the_atoms_held_eV": 0.71, "r²SCAN's_relaxation_energy_eV": 0.45, "change_in_a_larger_supercell_eV": 0.05}]}, "(0/−1)": {"r²SCAN's_level_as_percent_of_HSE06's_gap": 89, "G₀W₀'s_level_above_its_valence_band_eV": 0.86, "as_percent_of_its_gap": 82, "steps": [{"from_charge": -1, "to_charge": 0, "G₀W₀'s_level_with_the_atoms_held_eV": 0.68, "r²SCAN's_relaxation_energy_eV": 0.24, "change_in_a_larger_supercell_eV": -0.06}]}}}}, "HSE06": {"method": {"name": "HSE06 supercell at one k-point, with the atoms relaxed from where r²SCAN left them after a search in PBEsol, and corrected for its size, with r²SCAN's changes of energy in a larger supercell of 96 atoms at four k-points", "program": "Our DFT code, after the semilocal runs in VASP 6.6.1, with our own scripts for the search, the relaxations and the size correction", "known_error": "As it's run here, 19 levels of single donors were 0.10 eV from measured ones on average, or 32% of their mean depth. It gave no value for 1 more, which may be the harder ones. For impurities of all sorts it missed our pass mark in Ge, since it lacked over a fifth of the levels and it often mistook the change from one guest to another: 30 levels were 24% of the gap off on average, and mostly too high. The tests of the method as it's run here weren't blind: the calculation, and our rules for which values count, were refined after results on those cases had been seen, though nothing was fitted to them. With an earlier build of VASP, no larger supercell and the atoms held, a blind test missed our pass mark on 20 donors, whose depths were 0.13 eV from measured ones on average (59% of the mean depth)."}, "values": {"host_band_gap_eV": 0.91, "stable_charges": [1, 0, -1], "transition_levels": [{"charges": "+1/0", "above_valence_band_eV": 0.3, "below_conduction_band_eV": 0.61}, {"charges": "0/-1", "above_valence_band_eV": 0.78, "below_conduction_band_eV": 0.13}], "capture_of_a_carrier": {"check_of_the_relaxation_energy": {"method": "r²SCAN in VASP, on its own structures, corrected for each cell's size", "in_the_first_supercell_at_one_k_point_eV": 0.45, "in_96_atoms_with_four_k_points_eV": 0.36, "note": "If the defect's level is nearly degenerate, those four can hide a real Jahn–Teller distortion, and that cell's value may itself be too low."}, "charge_before": 1, "captures": "electron", "zero_phonon_line_eV": 0.61, "relaxation_energy_eV": 0.43, "mean_phonon_energy_meV": null, "huang_rhys_factor": null, "classical_barrier_to_nonradiative_capture_eV": null, "emission_peak_if_radiative_eV": null, "emission_width_at_300_K_eV": null}}}, "DD-RSH-CAM": {"method": {"name": "DD-RSH-CAM supercell at one k-point, with the atoms relaxed from where r²SCAN left them after a search in PBEsol, and corrected for its size, with r²SCAN's changes of energy in a larger supercell of 96 atoms at four k-points", "program": "Our DFT code, after the semilocal runs in VASP 6.6.1, with our own scripts for the search, the relaxations and the size correction", "known_error": "As it's run here, 20 levels of single donors were 0.15 eV from measured ones on average, or 50% of their mean depth, and mostly too deep. For impurities of all sorts it missed our pass mark in Ge, since it lacked over a fifth of the levels and it often mistook the change from one guest to another: 30 levels were 23% of the gap off on average, and mostly too high. The tests of the method as it's run here weren't blind: the calculation, and our rules for which values count, were refined after results on those cases had been seen, though nothing was fitted to them. With an earlier build of VASP, no larger supercell and the atoms held, a blind test missed our pass mark on 17 donors, whose depths were 0.19 eV from measured ones on average (79% of the mean depth)."}, "values": {"host_band_gap_eV": 0.86, "stable_charges": [1, 0, -1], "transition_levels": [{"charges": "+1/0", "above_valence_band_eV": 0.26, "below_conduction_band_eV": 0.6}, {"charges": "0/-1", "above_valence_band_eV": 0.69, "below_conduction_band_eV": 0.18}], "capture_of_a_carrier": {"check_of_the_relaxation_energy": {"method": "r²SCAN in VASP, on its own structures, corrected for each cell's size", "in_the_first_supercell_at_one_k_point_eV": 0.45, "in_96_atoms_with_four_k_points_eV": 0.36, "note": "If the defect's level is nearly degenerate, those four can hide a real Jahn–Teller distortion, and that cell's value may itself be too low."}, "charge_before": 1, "captures": "electron", "zero_phonon_line_eV": 0.6, "relaxation_energy_eV": 0.36, "mean_phonon_energy_meV": null, "huang_rhys_factor": null, "classical_barrier_to_nonradiative_capture_eV": null, "emission_peak_if_radiative_eV": null, "emission_width_at_300_K_eV": null}}}}, "agreement": "The functionals r²SCAN, HSE06 and DD-RSH-CAM agree that this defect can turn positive (a donor level) or negative (an acceptor level), and that it is stable at a charge of +1, 0 and −1. A level counts here however deep it is, and needn't dope the crystal. Of the levels that can be compared, (0/−1) differs most: r²SCAN, HSE06 and DD-RSH-CAM put it 89%, 86% and 80% of the way up their gaps, and differ by 9% of the gap. These results aren't independent: the hybrids start from r²SCAN's structures and spins, or from each other's, and try no other charge, and r²SCAN takes HSE06's band edges.", "formation_energy_from_the_elements_in_mid_gap": {"about": "The guest comes from its element at 0 K, and any atom that it replaces returns to its own, so no compound limits their chemical potentials. The Fermi level is in the middle of HSE06's gap, and each method has its own lowest charge there. The elements have r²SCAN's structures and magnetic orders in each method, but for weak moments and moves worth under 0.05 eV, and any change that r²SCAN found in a larger supercell is added in each. Unless it's noted otherwise, the r²SCAN and rev-vdW-DF2 values are VASP's, shifted by our DFT code's difference from it on single points in r²SCAN. The HSE06 value comes from the same code and supercells as its levels, with no dispersion forces. The rev-vdW-DF2 value comes from single points in VASP on r²SCAN's structures and spins, at each charge within 0.5 eV of the lowest in r²SCAN. HSE06's and rev-vdW-DF2's formation energies haven't been checked against measurements. The charge in mid-gap is 0 in r²SCAN, 0 in HSE06, +1 in rev-vdW-DF2.", "r²SCAN": {"program": "VASP, shifted towards our DFT code", "charge": 0, "energy_eV": 1.5}, "HSE06": {"program": "our DFT code", "charge": 0, "energy_eV": 1.76, "by_charge_with_fermi_level_at_valence_band_top_eV": {"+1": 1.46, "0": 1.76, "−1": 2.54}}, "rev-vdW-DF2": {"program": "VASP, shifted towards our DFT code", "charge": 1, "energy_eV": 1.11}, "agreement": {"on_the_sign": "they agree", "spread_eV": 0.65, "spread_as_percent_of_the_mean_size": 45}}, "explaining_quantities": {"about": "These are for the first supercell, and the charges that came out stable, except those whose energy is only an estimate. Each functional relaxes from the last one's structure, and stops once it's predicted to gain under 8 meV more (16 in r²SCAN, after its first step), so distances may be a few hundredths of an Å off its own minimum, or still the last one's. One k-point can split bonds that should be equal, by as much as 6% for a soft centre in a narrow gap, and so a splitting of that size doesn't show a real distortion. A guest's move off its site may be false too. Orbitals are Kohn–Sham ones at the supercell's one k-point, which misses the band edges, and count from that functional's own valence-band top with no correction for the cell's charge, so they aren't transition levels. The nearest atoms needn't all be bonded.", "host_band_edges_on_r²SCAN's_structure_with_the_mean_potentials_aligned": {"r²SCAN": {"valence_band_top_eV": 0.0, "conduction_band_bottom_eV": 0.57}, "HSE06": {"valence_band_top_eV": -0.23, "conduction_band_bottom_eV": 0.69}}, "host_static_permittivity_in_r²SCAN_principal_values": [12.4, 12.4, 12.4], "r²SCAN": {"moments_and_shares": "within VASP's atomic spheres", "nearest_atoms_of_the_replaced_atom_Å": {"Si": [2.39, 2.39, 2.4, 2.4]}, "by_charge": {"+1": {"nearest_atoms_Å": {"Si": [2.01, 2.02, 2.03, 2.03]}, "guest_off_its_site_Å": 0.02, "largest_move_of_a_host_atom_Å": 0.38, "the_cell's_moment_μB": 0, "highest_filled_orbital": {"eV": -0.28, "percent_on_the_guest": 1}, "lowest_empty_orbital": {"eV": 0.52, "percent_on_the_guest": 16}}, "0": {"nearest_atoms_Å": {"Si": [1.85, 1.84, 1.85, 3.19]}, "guest_off_its_site_Å": 0.62, "largest_move_of_a_host_atom_Å": 0.45, "the_cell's_moment_μB": 1, "moment_on_the_guest_μB": 0.04, "highest_filled_orbital": {"eV": -0.03, "percent_on_the_guest": 3}, "lowest_empty_orbital": {"eV": 0.78, "percent_on_the_guest": 9}}, "-1": {"nearest_atoms_Å": {"Si": [1.83, 1.83, 1.83, 3.11]}, "guest_off_its_site_Å": 0.8, "largest_move_of_a_host_atom_Å": 0.47, "the_cell's_moment_μB": 0, "highest_filled_orbital": {"eV": 0.26, "percent_on_the_guest": 9}, "lowest_empty_orbital": {"eV": 1.16, "percent_on_the_guest": 1}}}}, "HSE06": {"moments_and_shares": "Hirshfeld's and Voronoi's, in our DFT code", "nearest_atoms_of_the_replaced_atom_Å": {"Si": [2.39, 2.39, 2.4, 2.4]}, "by_charge": {"+1": {"no_atom_moved_in_this_functional": true, "nearest_atoms_Å": {"Si": [2.01, 2.02, 2.03, 2.03]}, "guest_off_its_site_Å": 0.02, "largest_move_of_a_host_atom_Å": 0.38, "the_cell's_moment_μB": 0, "highest_filled_orbital": {"eV": -0.33, "percent_on_the_guest": 1}, "lowest_empty_orbital": {"eV": 0.94, "percent_on_the_guest": 9}}, "0": {"no_atom_moved_in_this_functional": true, "nearest_atoms_Å": {"Si": [1.85, 1.84, 1.85, 3.19]}, "guest_off_its_site_Å": 0.62, "largest_move_of_a_host_atom_Å": 0.45, "the_cell's_moment_μB": 1, "moment_on_the_guest_μB": 0.05, "highest_filled_orbital": {"eV": -0.02, "percent_on_the_guest": 3}, "lowest_empty_orbital": {"eV": 1.14, "percent_on_the_guest": 6}}, "-1": {"nearest_atoms_Å": {"Si": [1.83, 1.83, 1.83, 3.09]}, "guest_off_its_site_Å": 0.8, "largest_move_of_a_host_atom_Å": 0.47, "the_cell's_moment_μB": 0, "highest_filled_orbital": {"eV": 0.22, "percent_on_the_guest": 6}, "lowest_empty_orbital": {"eV": 1.52, "percent_on_the_guest": 1}}}}, "DD-RSH-CAM": {"moments_and_shares": "Hirshfeld's and Voronoi's, in our DFT code", "nearest_atoms_of_the_replaced_atom_Å": {"Si": [2.39, 2.39, 2.4, 2.4]}, "by_charge": {"+1": {"nearest_atoms_Å": {"Si": [2.01, 2.02, 2.02, 2.03]}, "guest_off_its_site_Å": 0.02, "largest_move_of_a_host_atom_Å": 0.39, "the_cell's_moment_μB": 0, "highest_filled_orbital": {"eV": -0.3, "percent_on_the_guest": 1}, "lowest_empty_orbital": {"eV": 0.84, "percent_on_the_guest": 8}}, "0": {"nearest_atoms_Å": {"Si": [1.84, 1.84, 1.84, 3.17]}, "guest_off_its_site_Å": 0.61, "largest_move_of_a_host_atom_Å": 0.46, "the_cell's_moment_μB": 1, "moment_on_the_guest_μB": 0.06, "highest_filled_orbital": {"eV": -0.02, "percent_on_the_guest": 3}, "lowest_empty_orbital": {"eV": 1.01, "percent_on_the_guest": 6}}, "-1": {"nearest_atoms_Å": {"Si": [1.82, 1.83, 1.83, 3.07]}, "guest_off_its_site_Å": 0.8, "largest_move_of_a_host_atom_Å": 0.48, "the_cell's_moment_μB": 0, "highest_filled_orbital": {"eV": 0.18, "percent_on_the_guest": 6}, "lowest_empty_orbital": {"eV": 1.45, "percent_on_the_guest": 1}}}}}, "structure": {"host": {"relaxed_in": "r²SCAN", "relaxed_by": "our DFT code", "cell": {"a": 3.886, "c": 5.493}, "sites": [["Ge", "1a", 0, 0, 0], ["Si", "1c", 0.5, 0.5, 0.5], ["Si", "2g", 0, 0.5, 0.2549]], "starting_structure": "an ordered model of a disordered alloy, made by putting other elements into a structure from the Materials Project or the Crystallography Open Database and relaxing it with the learned potential PET-OMat"}, "defect_in_r²SCAN": {"supercell_vectors_Å": [[-3.886, -7.771, -5.493], [3.886, -7.771, 5.493], [-7.771, 3.886, 5.493]], "the_16_nearest_atoms_from_the_guest_by_charge_Å": {"+1": [["Si", 0.0, 1.65, 1.16], ["Si", 0.0, -1.65, 1.17], ["Si", -1.66, 0.01, -1.17], ["Si", 1.65, 0.0, -1.19], ["Si", 1.92, 1.85, 2.65], ["Si", -1.9, -1.87, 2.66], ["Si", -1.86, -1.91, -2.67], ["Si", -1.9, 1.87, 2.67], ["Si", -1.85, 1.93, -2.66], ["Si", 1.87, -1.91, -2.67], ["Si", 1.88, 1.91, -2.66], ["Si", 1.92, -1.88, 2.67], ["Ge", -3.79, 0.02, 0.07], ["Ge", 3.8, -0.03, -0.01], ["Ge", 0.04, 3.83, -0.02], ["Ge", -0.02, -3.83, -0.03]], "0": [["Si", -1.58, 0.38, -0.87], ["Si", 1.58, 0.35, -0.89], ["Si", 0.0, -1.2, 1.4], ["Si", -0.05, 2.6, 1.85], ["Si", -1.9, -1.44, -2.36], ["Si", 1.91, -1.47, -2.38], ["Ge", 0.0, -3.38, 0.38], ["Ge", 3.69, 0.49, 0.39], ["Si", 1.84, 2.35, -2.28], ["Si", -1.88, -1.34, 2.98], ["Ge", -3.72, 0.49, 0.39], ["Si", -1.84, 2.38, -2.28], ["Si", 1.88, -1.37, 2.99], ["Si", 0.01, -1.45, -3.77], ["Si", -1.97, -3.39, -1.02], ["Si", 1.91, -3.43, -1.06]], "-1": [["Si", 1.58, 0.45, -0.81], ["Si", -1.58, 0.5, -0.78], ["Si", -0.01, -1.05, 1.5], ["Si", -0.09, 2.49, 1.86], ["Si", -1.92, -1.31, -2.26], ["Ge", -0.02, -3.22, 0.5], ["Si", 1.92, -1.36, -2.29], ["Ge", 3.67, 0.63, 0.51], ["Si", 1.83, 2.47, -2.16], ["Ge", -3.71, 0.63, 0.5], ["Si", -1.86, 2.52, -2.16], ["Si", -1.88, -1.19, 3.09], ["Si", 1.86, -1.23, 3.11], ["Si", 0.0, -1.33, -3.66], ["Si", -1.98, -3.26, -0.9], ["Si", 1.9, -3.3, -0.95]]}}}, "notes": {"on all the methods": ["Charges from +1 to −1 were calculated, in a supercell of 48 atoms whose images lie 10.3 Å apart. There, at one mean-value k-point, away from Γ, VASP relaxed 48 defect structures with PBEsol, and then, with r²SCAN, the best at each charge that the defect held. A relaxation stops, often at its first step in the second functional, once it is predicted to gain under 4 meV more in the first or 8 meV in the second (16 after its first step), and that gain is counted. One that runs out of steps may have up to 50 meV left. The size correction (after Kumagai and Oba) uses a static permittivity of 12.4. Of the structures in PBEsol, 36 began from random distortions, at charges of +1, 0 and −1. Where PBEsol left other forms near the best there, the lowest few were relaxed in r²SCAN too. Next, three in PBEsol began from the best structure of a nearby charge. Of the forms from PBEsol, the best with the guest on its site was also relaxed in r²SCAN, however high it lay, at 0 and −1. That stage found no clearly lower state that is counted.", "Only the nearest neighbours are listed, so longer bonds may be left out.", "Every value leaves out spin–orbit coupling, which in r²SCAN narrows the host's gap by 0.04 eV (7%).", "The host was relaxed with its symmetry kept. On a coarser k-mesh that both codes took, VASP's gap with the supercell's PAW files differs from our DFT code's in HSE06 by +0.010 eV (+1.1%), and in DD-RSH-CAM by +0.031 eV (+3.5%).", "DD-RSH-CAM's share of exact exchange comes from the electronic permittivity in r²SCAN, and wasn't made self-consistent. Fitted to the screening in the random-phase approximation on r²SCAN's bands, its inverse range is 1.23 Å⁻¹.", "The search can still miss a lower structure. In 91 settled defects of a random sample, twelve further random starting structures at each charge that they held lowered the least energy at some Fermi level by over 0.1 eV in 11, in r²SCAN's first supercell. The median of those falls was 0.4 eV (17% of the gap), and the largest 1.9 eV. Counting unstable charges too, 27 of 424 states fell by over 0.1 eV. This record's values include no such further random structures.", "To scale any error here, 0.1 eV is 11% of this crystal's gap in HSE06. The tests and other runs of ours that the methods' notes cite mostly used earlier builds of the programs."], "on r²SCAN": ["Aligned by the mean electrostatic potential, HSE06's valence-band top lies 0.23 eV below r²SCAN's, and its conduction-band bottom 0.12 eV above r²SCAN's, whose gap is 0.57 eV with the supercell's settings. Unless it is said below, a deep level stays put while those edges move, so its depth changes by that edge's shift.", "With r²SCAN, VASP also relaxed the states that are stable or nearly so in a larger supercell, of 96 atoms whose images lie 13.5 Å apart, and corrected them likewise. That changed their energies by +0.01 eV at +1, +0.06 eV at 0 and 0.00 eV at −1. In that cell they and the perfect crystal were last relaxed with four k-points in place of one, which by itself changed their energies by up to 0.04 eV. The results include those changes, while the structures and the relaxation that follows a capture are the first cell's. Any other charge takes the change of the nearest one that was repeated. Counting from the valence-band top, the first cell alone gave (+1/0) at 0.18 eV; (0/−1) at 0.89 eV.", "At a charge of +1, it has 4 Si at 2.02 Å, where Ge had 4 Si at 2.39 Å. At a charge of 0, with one unpaired electron and 56% of the atoms' spin on one Si, it has 3 Si at 1.85 Å, where Ge had 4 Si at 2.39 Å (of which 1 Si is now 3.19 Å away), and lies 0.6 Å off the site. At a charge of −1, it has 3 Si at 1.83 Å, where Ge had 4 Si at 2.39 Å (of which 1 Si is now 3.11 Å away), and lies 0.8 Å off the site.", "These energies put the crystal 8 meV per atom above its competing phases of other formulas, which is within the functional's error, so it is taken as level with them, which narrows the chemical potentials' range or fixes them.", "At a charge of +1 the defect can capture an electron from the conduction-band bottom, which frees 0.69 eV. The atoms then move, by 4.9 amu^½ Å in mass-weighted distance, and give 0.45 eV to phonons, so the emission peaks at 0.24 eV. Any error in HSE06's gap passes into these energies. So this capture's relaxation probably includes a step from one well to another, which one pair of parabolas doesn't describe, and no phonon energy, Huang–Rhys factor, barrier or width is given. By these energies so much of what the capture frees goes to phonons that it would hardly give light, so its peak is only for information. In our tests of an earlier version of this method in GaN, emission peaks were 0.15 to 0.9 eV too low, or 4 to 26% of its gap.", "N₂ is taken as no richer than at 1000 K and 1 bar, and all else is at 0 K.", "The level (0/−1) lies inside r²SCAN's own conduction band, and would leave the gap if it moved with that edge to HSE06's. The level (0/−1) lies so near the conduction-band bottom that the charge −1 may not be stable.", "The chemical potentials rest on energies at 0 K in r²SCAN, by our DFT code, of the elements, the host and any competing phases, each relaxed within its symmetry and searched for lower magnetic states in small cells. Those phases were picked from lists of known and predicted crystals by earlier calculations and learned potentials' estimates, so one may have been missed. Unmeasured cells that seem to be only the host with a little of the guest weren't counted."], "on HSE06": ["Our DFT code then relaxed the perfect cell and three of the defect's structures in HSE06, on the same lattice. The perfect cell's atoms hardly moved. The valence-band top and the gap of 0.91 eV are HSE06's by our DFT code for the crystal's own cell, whose atoms were relaxed likewise, but on a k-mesh and with its symmetry kept. That narrowed the gap by 0.01 eV.", "At each structure's end our DFT code searched for a lower electronic state, with the net spin free. The atoms were held in that search, so it can miss a state that is lower only once they have moved. For the states that count it found none more than 0.03 eV lower.", "With r²SCAN, VASP also relaxed the states that are stable or nearly so in a larger supercell, of 96 atoms whose images lie 13.5 Å apart, and corrected them likewise. That changed their energies by +0.01 eV at +1, +0.06 eV at 0 and 0.00 eV at −1. In that cell they and the perfect crystal were last relaxed with four k-points in place of one, which by itself changed their energies by up to 0.04 eV. HSE06 wasn't run in that cell, and its energies at those charges are given the same changes. Any other charge takes the change of the nearest one that was repeated.", "As the Fermi level rises through the gap, the defect's charge goes from +1 to 0, then −1. (+1/0) lies 0.30 eV above the valence-band top and 0.61 eV below the conduction-band bottom. (0/−1) lies 0.78 eV above the valence-band top and 0.13 eV below the conduction-band bottom.", "Counting from the valence-band top, the study from r²SCAN's energies, in HSE06's gap of 0.92 eV on r²SCAN's structure, has (+1/0) at 0.24 eV; (0/−1) at 0.82 eV.", "At a charge of +1, it has 4 Si at 2.02 Å, where Ge had 4 Si at 2.39 Å. At a charge of 0, with one unpaired electron and 49% of the atoms' spin on one Si, it has 3 Si at 1.85 Å, where Ge had 4 Si at 2.39 Å (of which 1 Si is now 3.19 Å away), and lies 0.6 Å off the site. At a charge of −1, it has 3 Si at 1.83 Å, where Ge had 4 Si at 2.39 Å (of which 1 Si is now 3.09 Å away), and lies 0.8 Å off the site.", "The defect's own relaxation in HSE06 gained 0.00 eV at +1, 0.00 eV at 0 and 0.01 eV at −1.", "At a charge of +1 the defect can capture an electron from the conduction-band bottom, which frees 0.61 eV. The atoms then move, by 4.9 amu^½ Å in mass-weighted distance, and give 0.43 eV to phonons, so the emission peaks at 0.18 eV. Any error in HSE06's gap passes into these energies. So this capture's relaxation probably includes a step from one well to another, which one pair of parabolas doesn't describe, and no phonon energy, Huang–Rhys factor, barrier or width is given. By these energies so much of what the capture frees goes to phonons that it would hardly give light, so its peak is only for information. This hybrid's light, as it's calculated here, wasn't checked against measurement."], "on DD-RSH-CAM": ["Our DFT code then relaxed the perfect cell and three of the defect's structures in DD-RSH-CAM, on the same lattice. The perfect cell's atoms hardly moved. The valence-band top and the gap of 0.86 eV are DD-RSH-CAM's by our DFT code for the crystal's own cell, whose atoms were relaxed likewise, but on a k-mesh and with its symmetry kept. That narrowed the gap by 0.03 eV. DD-RSH-CAM's share of exact exchange falls from 100% at short range to 8% at long range, which is the inverse of the crystal's electronic permittivity, and is half way between at 0.4 Å.", "At each structure's end our DFT code searched for a lower electronic state, with the net spin free. The atoms were held in that search, so it can miss a state that is lower only once they have moved. For the states that count it found none more than 0.03 eV lower.", "With r²SCAN, VASP also relaxed the states that are stable or nearly so in a larger supercell, of 96 atoms whose images lie 13.5 Å apart, and corrected them likewise. That changed their energies by +0.01 eV at +1, +0.06 eV at 0 and 0.00 eV at −1. In that cell they and the perfect crystal were last relaxed with four k-points in place of one, which by itself changed their energies by up to 0.04 eV. DD-RSH-CAM wasn't run in that cell, and its energies at those charges are given the same changes. Any other charge takes the change of the nearest one that was repeated.", "As the Fermi level rises through the gap, the defect's charge goes from +1 to 0, then −1. (+1/0) lies 0.26 eV above the valence-band top and 0.60 eV below the conduction-band bottom. (0/−1) lies 0.69 eV above the valence-band top and 0.18 eV below the conduction-band bottom.", "Counting from the valence-band top, the study from r²SCAN's energies, in HSE06's gap of 0.9 eV, has (+1/0) at 0.24 eV; (0/−1) at 0.82 eV. That puts (+1/0) 0.69 eV and (0/−1) 0.10 eV below HSE06's conduction-band bottom.", "At a charge of +1, it has 4 Si at 2.02 Å, where Ge had 4 Si at 2.39 Å. At a charge of 0, with one unpaired electron and 46% of the atoms' spin on one Si, it has 3 Si at 1.84 Å, where Ge had 4 Si at 2.39 Å (of which 1 Si is now 3.17 Å away), and lies 0.6 Å off the site. At a charge of −1, it has 3 Si at 1.83 Å, where Ge had 4 Si at 2.39 Å (of which 1 Si is now 3.07 Å away), and lies 0.8 Å off the site.", "The defect's own relaxation in DD-RSH-CAM gained 0.01 eV at +1, 0.01 eV at 0 and 0.01 eV at −1.", "At a charge of +1 the defect can capture an electron from the conduction-band bottom, which frees 0.60 eV. The atoms then move, by 5.0 amu^½ Å in mass-weighted distance, and give 0.36 eV to phonons, so the emission peaks at 0.24 eV. Any error in DD-RSH-CAM's gap passes into these energies. So this capture's relaxation probably includes a step from one well to another, which one pair of parabolas doesn't describe, and no phonon energy, Huang–Rhys factor, barrier or width is given. By these energies so much of what the capture frees goes to phonons that it would hardly give light, so its peak is only for information. This hybrid's light, as it's calculated here, wasn't checked against measurement."]}, "run_times": ["HSE06 single point, with a search for lower states, in our DFT code, 2 runs (48 atoms): 356 to 414 s each on 8 vCPUs (Intel Xeon).", "HSE06 relaxation, with a search for lower states, in our DFT code, 4 runs (48 atoms): 87 to 342 s each on 8 vCPUs (Intel Xeon).", "HSE06 band edges of the host in our DFT code, 2 runs (4 atoms): 6 to 40 s each on 16 vCPUs (AMD EPYC, Intel Xeon).", "HSE06 relaxation of the host's own cell in our DFT code (4 atoms): 11 s on 8 vCPUs (Intel Xeon).", "DD-RSH-CAM single point, with a search for lower states, in our DFT code, 2 runs (48 atoms): 207 to 415 s each on 8 vCPUs (AMD EPYC, Intel Xeon).", "DD-RSH-CAM relaxation, with a search for lower states, in our DFT code, 4 runs (48 atoms): 77 to 495 s each on 8 vCPUs (AMD EPYC, Intel Xeon).", "DD-RSH-CAM band edges of the host in our DFT code, 2 runs (4 atoms): 8 to 51 s each on 16 vCPUs (AMD EPYC, Intel Xeon).", "DD-RSH-CAM relaxation of the host's own cell in our DFT code (4 atoms): 11 s on 8 vCPUs (AMD EPYC).", "HSE06 single point of a reference in our DFT code, 2 runs (2 atoms): 8 to 21 s each on 8 vCPUs (AMD EPYC).", "r²SCAN single point, with a search for lower states, in our DFT code, 4 runs (48 atoms): 35 to 112 s each on 8 vCPUs (AMD EPYC, Intel Xeon).", "r²SCAN single point of a reference in our DFT code, 2 runs (2 atoms): 3 s each on 8 vCPUs (AMD EPYC).", "G₀W₀ of the host in our DFT code (4 atoms): 12 s on 16 vCPUs (Intel Xeon).", "G₀W₀ of a doped supercell in our DFT code, 2 runs (48 atoms): 57 to 58 s each on 16 vCPUs (Intel Xeon)."]}